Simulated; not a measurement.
{"formula": "BH3Se", "space_group": "Pmc2_1", "property": "relaxed structure and formation energy", "method": {"name": "r²SCAN+rVV10", "program": "dft", "known_error": "On molecular and organic crystals with hydrogen in our tests, none with a Hubbard U, it put 14 formation energies 0.1 eV per atom below their measured enthalpies, and made volumes 5% too small, on average. Its competing phases and elements may have used any of our builds. Put on one zero, their energies agreed within 0.13 meV per atom in nine of ten, but about one magnetic run in fifty ended in another state."}, "notes": ["The hull is built from a list of measured and predicted phases of these elements, in the same method. Most of those were relaxed by a learned potential and then loosely by DFT, which in a few left the potential's cell as it was.", "The formation energy leaves out zero-point energy, which matters with so much hydrogen.", "A label such as H1 counts that element's sites, in the structure's order.", "Our list of phases has no other structure of this formula, so none was compared.", "The gap in r²SCAN+rVV10 is typically 20 to 30% too narrow, by our tests."], "structure": {"cell": {"a": 3.266, "b": 4.241, "c": 8.633}, "sites": [["B", "2a", 0, 0.1284, 0], ["H", "2a", 0, 0.1525, 0.4879], ["H", "2a", 0, 0.2808, 0.8829], ["H", "2b", 0.5, 0.0313, 0.244], ["Se", "2b", 0.5, 0.2851, 0.1279]], "relaxed_in": "r²SCAN+rVV10", "before_relaxation": {"source": "a calculated one from the Alexandria database", "space_group": "Pmc2_1", "cell": {"a": 3.282, "b": 4.666, "c": 8.894}, "sites": [["B", "2a", 0, 0.1343, 0], ["H", "2a", 0, 0.1232, 0.4955], ["H", "2a", 0, 0.2627, 0.8822], ["H", "2b", 0.5, 0.0721, 0.2413], ["Se", "2b", 0.5, 0.2909, 0.1197]]}}, "values": {"formation_energy_eV_per_atom": -0.1, "energy_above_hull_meV_per_atom": 0, "cohesive_energy_eV_per_atom": 3.3, "band_gap_eV": 4.68, "gap_is_direct": false, "least_direct_gap_eV": 4.72, "density_g_per_cm3": 2.58, "volume_Å3_per_atom": 11.96, "magnetic_order": "none", "dimensions_of_bonding": 1, "is_polar": true, "nearest_neighbours_Å": {"B–H": 1.2, "H–Se": 1.47}, "neighbours": {"B": "2 H at 1.20 Å (118° apart) and 2 Se at 2.08 Å (Se–B–Se 103°)", "H1": "1 B at 1.20 Å", "H2": "1 B at 1.20 Å", "H3": "1 Se at 1.47 Å, facing 1 Se at 3.32 Å (Se–H···Se 119°, beyond van der Waals contact)", "Se": "1 H at 1.47 Å and 2 B at 2.08 Å (B–Se–B 103°)"}, "lowest_mixture_of_other_formulas": [{"formula": "H2", "space_group": "I4/mmm", "share_of_atoms": 0.6, "formation_energy_eV_per_atom": -0.004, "structure_is_from": "the Materials Project"}, {"formula": "BSe", "space_group": "C2/m", "share_of_atoms": 0.4, "formation_energy_eV_per_atom": -0.238, "structure_is_from": "our own calculations"}], "energy_above_that_mixture_meV_per_atom": -2}, "notes_on_the_results": {"notes": ["DFT reaches this structure both by itself and after a learned potential has taken the relaxation's first steps. No distortion of lower symmetry was looked for, except any that an order of spins or orbitals brings, so the crystal may be unstable against one.", "The strongest bonds, judged by their lengths, form chains, and the shortest contact between those is H–H at 2.42 Å.", "The formation energy is relative to α-rhombohedral B, H₂ molecules and trigonal Se.", "No moments survive from a start with parallel spins.", "The band gap is indirect, from Γ to a point near k = (0.39, 0, 0). The least direct gap lies at Γ. Here k is in the reciprocal axes of the conventional cell."]}, "run_times": {"relaxation_and_ground_state": ["The learned potential PET-MAD, first guess at the structure, which DFT may not use (10 atoms): 13 s on 4 vCPUs (AMD EPYC).", "r²SCAN+rVV10 single point, 2 runs (10 atoms, 64 k-points, spin-polarised): 6 to 7 s each on 4 vCPUs (AMD EPYC).", "r²SCAN+rVV10 relaxation, 4 runs (10 atoms): from 9 s (48 k-points, 7 steps) to 13 s (64 k-points, 12 steps) on 4 vCPUs (AMD EPYC), summing to 43 s.", "r²SCAN+rVV10 relaxation (10 atoms, 288 k-points, 2 steps): 7 s on 16 vCPUs (AMD EPYC).", "r²SCAN+rVV10 single point with band energies, 3 runs (10 atoms, 80 k-points): from 5 s (bands at 43 k-points) to 7 s (bands at 25 k-points) on 4 vCPUs (AMD EPYC), summing to 18 s.", "Together these used 7.7 vCPU-minutes."]}}